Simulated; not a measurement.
{"formula": "Sr2CaPd2", "space_group": "Immm", "property": "plasma frequency and Fermi velocity", "method": {"name": "r²SCAN", "program": "The DFT code and BoltzTraP2 26.3.1", "known_error": "In our tests on 28 metals, its plasma frequencies missed the measured ones by 13% in the median and were mostly too high, most of all in the magnets Fe and FeSn, at 1.7 and 2.6 times the measured."}, "notes": ["BoltzTraP2 interpolated the bands from 605 irreducible k-points. The sums over the Fermi surface are at 300 K, without spin–orbit coupling. The plasma frequency is Drude's, unscreened. All electrons are taken to have one mean free path λ, which isn't calculated. Correlations that make electrons heavier are left out."], "values": {"plasma_frequency_eV": 3.38, "rms_fermi_velocity_1e5_m_per_s": 5.49, "resistivity_times_mean_free_path_1e-16_ohm_m2": 24.3, "lowest_plasma_frequency_eV": 2.94, "highest_plasma_frequency_eV": 3.86, "resistivity_times_mean_free_path_along_best_axis_1e-16_ohm_m2": 18.3, "resistivity_times_mean_free_path_along_worst_axis_1e-16_ohm_m2": 32.2}, "structure": {"cell": {"a": 4.292, "b": 6.839, "c": 10.003}, "sites": [["Sr", "4i", 0, 0, 0.3083], ["Ca", "2b", 0, 0.5, 0.5], ["Pd", "4g", 0, 0.2967, 0]], "relaxed_in": "r²SCAN", "starting_structure": "a calculated one from the Alexandria database"}, "ground_state": {"method": "r²SCAN", "program": "dft", "energy_above_hull_meV_per_atom": 42, "magnetic_order": "none"}, "notes_on_the_results": {"notes": ["The plasma frequency is 3.86 eV along b, 3.26 along a and 2.94 along c, with a root mean square of 3.38. On their own k-mesh, these sums have 0.42 states per eV and atom at the Fermi level.", "The resistivity times λ is 18.3 × 10⁻¹⁶ Ω m² along b, 26.5 along a and 32.2 along c, with a harmonic mean of 24.3."]}, "run_times": {"this_property": ["r²SCAN single point with band energies, 2 runs (5 atoms, 288 k-points): 19 s (bands at 98 k-points) and 22 s (bands at 244 k-points) on 4 vCPUs (AMD EPYC).", "r²SCAN single point with band energies, 3 runs (5 atoms, 288 k-points): from 9 s to 10 s (both of those: bands at 320 k-points) on 16 vCPUs (AMD EPYC), summing to 28 s.", "BoltzTraP2, band interpolation and Boltzmann transport, 3 runs (5 atoms, 4 bands): from 5 s (244 irreducible k-points) to 7 s (98 irreducible k-points) on 4 vCPUs (AMD EPYC), summing to 18 s.", "Together these used 11 vCPU-minutes."]}}